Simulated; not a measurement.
{"what": "The passage of one Ag atom through monolayer GaS with one S vacancy in the upper face.", "series": ["Metals through monolayer GaS with one S vacancy in the upper face (the metal changes)", "Ag through openings in monolayer GaS (the opening changes)", "Ag through sheets with one chalcogen vacancy in the upper face (the sheet changes)"], "method": "Plane-wave PAW DFT in our DFT code, with a smooth cutoff about 420 eV, Gaussian smearing of 0.01 eV, a dipole correction and a search for lower electronic states at each minimum and top. Structures, and every value that names no other method, are from r²SCAN+rVV10 on Γ alone, at its own lattice constant. The values of HSE06+rVV10, rev-vdW-DF2, RPBE are single points at those structures, and not their own minima or saddles. HSE06's rVV10 has our DFT code's own fitted damping. RPBE has no dispersion. Each value under energies includes the change that r²SCAN+rVV10 gave on a Γ-centred 3×3 k-mesh. The periodic cell is neutral, with one guest, and the sheet free-standing, with no substrate, metal film or field. Energies are static, with no zero-point or thermal terms, and with collinear spin and no spin–orbit coupling.", "search": "The learned potential PET-MAD-S 1.6 proposed the structures: it dropped the atom on up to ten spots of each face (or of one, where they're alike) and put it at 16 random places in the sheet, all within 2.7 Å of the defect's middle, and relaxed 9 ways through, of which 2 had their minima relaxed in DFT. The minima and tops given here were then relaxed in r²SCAN+rVV10, with every atom free and the cell fixed, the tops by a climbing elastic band. The atom was also dropped into the widest channel in r²SCAN+rVV10 itself. The path is the lowest over all those hops, which may be joined through copies by symmetry. Hops that looked far lower than the highest weren't climbed. No path was tried on which the atom stays behind in place of one of the sheet's, so a lower route may exist.", "lab_check": "The barriers are unchecked, as we found no measured one for a metal's passage through a known opening. Against related measurements, mostly on supported sheets or bulk crystals, r²SCAN+rVV10 missed two of our marks. Taking a top under the free atom's energy plus 0.3 eV as passable, it gave 4 of 5 reported outcomes (3 of them inferred with DFT's help), but not the only one that was blocked, Au at bilayer silica. For K on graphene it gave a binding 46% (0.46 eV) stronger, and a height just over 7% lower, than those on graphite, against marks of 25% and 7%. It met our marks on 6 bond lengths in graphene's holes (1.2% off on average; 4 are EXAFS fits of N-doped carbon powders) and on adatoms' sites and magnetism (5 of 6 right, but not Co's site).", "known_errors": "The search can miss a lower path or minimum. A second one, with other random starts and twice the effort, moved 5 of 58 random cases' barriers by over 0.1 eV: one down by 0.4 eV (53%), and four up by 8 to 14%. Another learned potential led DFT to a barrier over 0.1 eV lower in 2 of 27 (by 4 to 5%), and to such a deeper minimum in 1 of 28 (by 7% of its binding). Cells about twice as large moved 10 barriers by 0.05 eV on average (1.5% of their mean, but 45% of the smallest), and their binding energies by up to 7%, though the cases that depend most on the k-mesh weren't among them. In 4 cases VASP, on the same structures, differed by up to 0.02 eV in the barrier (at most 8%) and up to 0.13 eV in the binding energy (29% of that one).", "definitions": "A minimum counts if the guest has pulled none of the sheet's atoms from its place and lies within 3.5 Å of the defect's axis, or else only where no other was found. A landing is the lowest such one that an atom dropped from that side relaxed into, which can lie within the sheet, or at which the proposed paths stopped at over 2.8 Å from the middle on that side, if the way from there has the same top. A barrier is the path's top over that landing, so it leaves out the energy to get away again afterwards. The binding energy is the free atom's and the empty sheet's, less that of the deepest minimum that counts, which needn't lie on the path. A height is over the sheet's middle plane, as that lies about the atom. The solid metal is fcc Ag. An atom is out of its place if it has lost over half of its bonds or, except at a landing, if the guest has taken its site. Such exchanges weren't searched for, and can lie much deeper.", "empty_sheet": {"cell": "Ga32S31", "unstrained_lattice_constant_A": 3.577, "faces_are_alike": false, "widest_straight_channel_radius_to_the_nuclei_A": 1.96, "cell_moment_muB": {"r²SCAN+rVV10": 0.0, "HSE06+rVV10": 0.0, "rev-vdW-DF2": 0.0, "RPBE": 0.0}, "highest_filled_and_lowest_empty_level_from_the_upper_vacuum_eV": {"r²SCAN+rVV10": [-6.12, -4.05], "HSE06+rVV10": [-6.36, -3.89]}, "about": "This is the lowest form that was found from starts near the plain cut. One whose atoms have hopped to other sites could be lower.", "largest_move_as_the_opening_relaxed_A": 0.27}, "free_atom_moment_muB": {"r²SCAN+rVV10": 1.0, "HSE06+rVV10": 1.0, "rev-vdW-DF2": 1.0, "RPBE": 1.0}, "energies": {"barrier_from_above_eV": {"r²SCAN+rVV10": 2.27, "HSE06+rVV10": 2.2, "rev-vdW-DF2": 2.01, "RPBE": 2.12}, "barrier_from_below_eV": {"r²SCAN+rVV10": 1.2, "HSE06+rVV10": 1.29, "rev-vdW-DF2": 1.13, "RPBE": 1.44}, "binding_energy_eV": {"r²SCAN+rVV10": 2.08, "HSE06+rVV10": 1.8, "rev-vdW-DF2": 1.63, "RPBE": 0.84}, "top_over_the_free_atom_eV": {"r²SCAN+rVV10": 0.19, "HSE06+rVV10": 0.39, "rev-vdW-DF2": 0.38, "RPBE": 1.28}, "deepest_minimum_over_the_solid_metal_eV": {"r²SCAN+rVV10": 1.09}, "top_over_the_solid_metal_eV": {"r²SCAN+rVV10": 3.35}, "deepest_minimum_over_an_adatom_on_the_perfect_sheet_eV": {"r²SCAN+rVV10": -1.55, "HSE06+rVV10": -1.41, "rev-vdW-DF2": -1.16, "RPBE": -0.91}, "top_over_an_adatom_on_the_perfect_sheet_eV": {"r²SCAN+rVV10": 0.72, "HSE06+rVV10": 0.78, "rev-vdW-DF2": 0.86, "RPBE": 1.21}}, "agreement": {"barrier_from_above": "The 4 functionals span 0.26 eV (11% of r²SCAN+rVV10's value), and agree on the sign.", "binding_energy": "The 4 functionals span 1.24 eV (60% of r²SCAN+rVV10's value), and agree on the sign.", "top_over_the_free_atom": "The 4 functionals span 1.09 eV (574% of r²SCAN+rVV10's value), and agree on the sign."}, "rates": {"about": "log₁₀ of the passages a second of an atom at the upper landing, by Arrhenius's law with an assumed, and not calculated, attempt frequency of 10¹³ per second. It leaves out getting away on the far side, and the atom's leaving by easier ways.", "at_100_C": {"r²SCAN+rVV10": -17.7, "HSE06+rVV10": -16.7, "rev-vdW-DF2": -14.1, "RPBE": -15.6, "spread_in_decades": 3.5}, "at_400_C": {"r²SCAN+rVV10": -4.0, "HSE06+rVV10": -3.5, "rev-vdW-DF2": -2.0, "RPBE": -2.9, "spread_in_decades": 1.9}}, "landing_from_above": {"height_A": 2.63, "nearest_neighbours_A": {"Ga": [2.52, 2.52, 2.52]}, "guest_hirshfeld_moment_muB": 0.2, "guest_bader_charge_e": -0.15, "largest_move_of_a_sheet_atom_A": 0.38, "cell_moment_muB": {"r²SCAN+rVV10": 1.0, "HSE06+rVV10": 1.0, "rev-vdW-DF2": 1.0, "RPBE": 1.0}, "highest_filled_and_lowest_empty_level_from_the_upper_vacuum_eV": {"r²SCAN+rVV10": [-4.48, -3.94], "HSE06+rVV10": [-4.67, -3.81]}}, "landing_from_below": {"height_A": -3.95, "nearest_neighbours_A": {"S": [2.59, 2.6, 2.64]}, "guest_hirshfeld_moment_muB": 0.0, "guest_bader_charge_e": 0.54, "largest_move_of_a_sheet_atom_A": 0.42, "cell_moment_muB": {"r²SCAN+rVV10": 1.0, "HSE06+rVV10": 1.0, "rev-vdW-DF2": 1.0, "RPBE": 1.0}, "highest_filled_and_lowest_empty_level_from_the_upper_vacuum_eV": {"r²SCAN+rVV10": [-5.04, -4.44], "HSE06+rVV10": [-5.2, -4.32]}}, "top_of_the_path": {"height_A": -1.28, "nearest_neighbours_A": {"S": [2.38, 2.66], "Ga": [2.39, 2.69, 2.82]}, "guest_hirshfeld_moment_muB": 0.05, "guest_bader_charge_e": 0.16, "sheet_bonds_opened": ["Ga–S from 2.33 to 4.65 Å"], "sheet_bonds_made": ["Ga–Ga from 3.62 to 2.64 Å"], "largest_move_of_a_sheet_atom_A": 1.74, "cell_moment_muB": {"r²SCAN+rVV10": 1.0, "HSE06+rVV10": 1.0, "rev-vdW-DF2": 1.0, "RPBE": 1.0}, "highest_filled_and_lowest_empty_level_from_the_upper_vacuum_eV": {"r²SCAN+rVV10": [-5.56, -5.12], "HSE06+rVV10": [-5.7, -5.03]}, "energy_of_bending_the_sheet_alone_eV": 3.28}, "path": {"about": "From above to below, in r²SCAN+rVV10, without the finer mesh. Energies count from the landing from above, and the images' include the smearing's entropy.", "steps": [{"minimum_eV": 0.0, "height_A": 2.63, "nearest_neighbours_A": {"Ga": [2.52, 2.52, 2.52]}}, {"hop": "not climbed, as it looked far lower than the highest"}, {"minimum_eV": 0.54, "height_A": 0.51, "nearest_neighbours_A": {"Ga": [2.41, 2.43, 2.44, 2.76]}}, {"hop": "climbed", "top_eV": 2.19, "images_height_A": [0.51, 0.21, -0.49, -1.28, -2.19, -3.35, -4.07, -4.04, -3.95], "images_eV": [0.54, 0.73, 1.66, 2.19, 2.16, 1.69, 1.23, 1.2, 1.13], "images_cell_moment_muB": [1.0, 1.0, 1.0, 1.0, 1.0, 1.0, 1.0, 1.0, 1.0]}, {"minimum_eV": 1.13, "height_A": -3.95, "nearest_neighbours_A": {"S": [2.59, 2.6, 2.64]}}], "crosses_this_far_from_the_axis_A": 0.3, "higher_paths_tops_eV": [2.47]}, "structures": {"about": "Cartesian positions in Å, from r²SCAN+rVV10, of the guest and of 24 of the sheet's atoms about its way.", "cell": [[14.308, 0.0, 0.0], [-7.154, 12.391, 0.0], [0.0, 0.0, 19.0]], "empty": ["Ga -1.56 0.90 1.17", "Ga -1.74 1.00 -1.29", "S 0.00 0.00 -2.47", "Ga -3.56 4.09 1.24", "S -1.74 2.99 2.26", "S -1.79 3.10 -2.29", "Ga 0.00 -1.80 1.17", "Ga 0.00 -2.01 -1.29", "S 1.72 -3.00 2.26", "S 1.79 -3.10 -2.29", "Ga 1.56 0.90 1.17", "Ga 1.74 1.00 -1.29", "S 3.46 0.01 2.26", "S 3.58 0.00 -2.29", "Ga 0.00 4.12 1.22", "Ga 0.00 4.14 -1.22", "S 1.74 2.99 2.26", "S 1.79 3.10 -2.29", "S -3.46 0.01 2.26", "S -3.58 0.00 -2.29", "Ga -3.57 -2.06 1.22", "Ga -3.59 -2.07 -1.22", "S -1.72 -3.00 2.26", "S -1.79 -3.10 -2.29"], "landing_from_above": ["Ag -0.07 0.04 2.62", "Ga -1.89 1.09 1.23", "Ga -1.85 1.07 -1.21", "S -0.05 0.03 -2.29", "Ga -3.61 4.16 1.20", "S -1.85 3.16 2.31", "S -1.81 3.12 -2.32", "Ga 0.17 -2.01 1.17", "Ga 0.01 -2.05 -1.26", "S 1.85 -3.13 2.32", "S 1.81 -3.09 -2.31", "Ga 1.83 0.85 1.17", "Ga 1.78 1.01 -1.26", "S 3.64 -0.04 2.32", "S 3.58 -0.02 -2.31", "Ga -0.02 4.09 1.22", "Ga -0.02 4.12 -1.22", "S 1.75 2.97 2.27", "S 1.78 3.10 -2.29", "S -3.66 0.02 2.31", "S -3.61 0.00 -2.32", "Ga -3.55 -2.03 1.22", "Ga -3.58 -2.04 -1.22", "S -1.70 -3.00 2.27", "S -1.79 -3.09 -2.29"], "landing_from_below": ["Ag -0.05 2.10 -3.90", "Ga -1.22 0.71 1.30", "Ga -1.71 0.93 -1.09", "S 0.05 -0.01 -2.39", "Ga -3.51 4.07 1.27", "S -1.72 2.99 2.28", "S -1.74 3.06 -2.17", "Ga -0.19 -1.86 1.16", "Ga -0.01 -2.15 -1.30", "S 1.65 -2.99 2.20", "S 1.82 -3.13 -2.38", "Ga 1.48 1.08 1.27", "Ga 1.82 1.00 -1.17", "S 3.41 0.05 2.24", "S 3.59 0.01 -2.33", "Ga -0.01 4.17 1.33", "Ga 0.02 4.19 -1.10", "S 1.80 3.15 2.33", "S 1.76 3.11 -2.26", "S -3.41 -0.01 2.27", "S -3.53 0.00 -2.25", "Ga -3.58 -2.06 1.24", "Ga -3.58 -2.09 -1.21", "S -1.81 -3.13 2.28", "S -1.83 -3.12 -2.38"], "top_of_the_path": ["Ag -0.99 0.89 -1.25", "Ga -1.40 0.86 1.41", "Ga -3.11 1.60 -0.39", "S 0.39 -0.22 -2.85", "Ga -3.53 4.08 1.27", "S -1.71 3.05 2.36", "S -1.81 3.17 -2.35", "Ga 0.07 -1.89 1.05", "Ga 0.09 -1.99 -1.44", "S 1.76 -3.02 2.24", "S 1.88 -3.20 -2.30", "Ga 1.69 0.90 1.04", "Ga 1.82 0.93 -1.46", "S 3.50 -0.01 2.25", "S 3.71 -0.04 -2.32", "Ga -0.01 4.11 1.19", "Ga -0.04 4.12 -1.25", "S 1.76 2.96 2.17", "S 1.79 3.11 -2.30", "S -3.50 -0.01 2.31", "S -3.66 0.05 -2.24", "Ga -3.56 -2.05 1.22", "Ga -3.59 -2.02 -1.21", "S -1.68 -2.99 2.20", "S -1.79 -3.07 -2.29"]}, "run_times": ["relaxation with r²SCAN+rVV10 in our DFT code (4 atoms): 8 s on 8 vCPUs (AMD EPYC).", "starting structures, relaxed by the learned potential PET-MAD-S 1.6 (63 atoms): 28 s on 4 vCPUs (AMD EPYC).", "r²SCAN+rVV10 relaxations in our DFT code, with searches for lower electronic states, 24 runs (63 to 64 atoms): 27 to 288 s each on 16 vCPUs (AMD EPYC).", "a search for resting places and paths, by the learned potential PET-MAD-S 1.6 (64 atoms): 705 s on 8 vCPUs (AMD EPYC).", "r²SCAN+rVV10 climbing elastic band in our DFT code, with a search for lower electronic states at its top, 2 runs (64 atoms): 805 to 1,713 s each on 16 vCPUs (AMD EPYC, Intel Xeon).", "single points in our DFT code, with searches for lower electronic states, by r²SCAN+rVV10, rev-vdW-DF2, RPBE, 5 runs (1 to 64 atoms): 34 to 506 s each on 16 vCPUs (AMD EPYC, Intel Xeon).", "HSE06+rVV10 single point in our DFT code, started from r²SCAN+rVV10's, with searches for lower electronic states, 5 runs (1 to 64 atoms): 17 to 28 s each on one H200.", "single points in our DFT code, with searches for lower electronic states, by r²SCAN+rVV10 (63 atoms): 32 s on 16 vCPUs (AMD EPYC).", "r²SCAN+rVV10 relaxation of the solid metal in our DFT code (1 atoms): 7 s on 8 vCPUs (AMD EPYC)."]}